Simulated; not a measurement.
{"formula": "Ca2Ag9Sn", "space_group": "R-3m", "property": "Bader charges", "method": {"name": "r²SCAN, with Bader's analysis of the density", "program": "our DFT code", "known_error": "In our tests on over 100 crystals, our DFT code's and VASP's mean charges of an element differed by 0.01 e in the median, and by about 0.3 e at most, in perchlorates, where our DFT code's match a calculation with all the electrons."}, "notes": ["Sites are numbered by element in the order of the structure's list, and are given only where an element's atoms differ by 0.05 e or more.", "A Bader charge is not an oxidation state: in a salt it's usually smaller, and in an alloy it also counts how the atoms share the space.", "Our own script averages the atoms' charges, and gives any maximum of the density on a bond between two like atoms of a non-metal or metalloid to those atoms.", "Electrons between the atoms, as in an electride, count as an atom's unless the density has a maximum there.", "The values leave out spin–orbit coupling."], "values": {"mean_charges_e": {"Ca": 1.39, "Ag": -0.3, "Sn": -0.06}, "charges_of_unlike_sites_e": {"Ag1": -0.51, "Ag2": -0.06, "Ag3": -0.35}, "mean_basin_volumes_Å3": {"Ca": 14.9, "Ag": 21.2, "Sn": 30.0}}, "structure": {"cell": {"a": 5.637, "c": 27.339}, "sites": [["Ca", "6c", 0, 0, 0.366], ["Ag", "3a", 0, 0, 0], ["Ag", "6c", 0, 0, 0.1666], ["Ag", "18h", 0.1645, 0.8355, 0.749], ["Sn", "3b", 0, 0, 0.5]], "relaxed_in": "r²SCAN", "starting_structure": "a calculated one from the Alexandria database"}, "ground_state": {"method": "r²SCAN", "program": "our DFT code", "energy_above_hull_meV_per_atom": 126, "magnetic_order": "none"}, "run_times": {"this_property": ["Our DFT code, r²SCAN single point with Bader charges (12 atoms, 392 k-points): 40 s on 4 vCPUs (Intel Xeon)."]}}